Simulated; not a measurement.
{"series": "Binding of C₆H₅O₃⁻, to give M(II) with 1 × maltolate, at a net charge of +1", "what_changes": "the element M", "about": "These values are gathered from the members' own records, and the series may have further members that aren't given here. A pair of members is compared in the methods that have both. The methods disagree on it if two put it in opposite orders, each by more than any stated margin, and it's otherwise too close to tell if one is within that margin. Signs are counted likewise. A percentage is null where the mean size is within the margin. Agreement between methods doesn't show that they're right.", "quantities": [{"quantity": "log₁₀ K of binding, with 12 outer waters", "methods_and_checks": ["Single points in def2-TZVPD and SMD water, with any CCSD(T) in a local approximation (DLPNO) and near its basis limit, on B3LYP-D4's structures and vibrations of the lowest forms that a learned potential proposed, at 25 °C. Any CCSD(T) has ωB97M-V's outer waters. All methods share their arrangements, which scatter by about 6 kJ/mol a solute, so small differences between members may be chance. Against 553 binding constants that were measured, or follow from measured constants, ωB97M-V's values with 12 outer waters were 2.5 powers of ten off on average (50% of their mean size), with a mean error of +1.8. The other methods' average misses were: PBE0-D3(BJ) 3.3, r²SCAN-D4 2.9, CCSD(T) 2.5 (on 131). Between like-charged cases that differ only in the ion or the ligand, the 2741 changes were off by 67% of their measured mean size, and 92% of the 1754 of a power of ten or more had the right sign. Within one oxidation state, the 2708 changes were off by 67% of their measured mean size, and 92% of the 1736 of a power of ten or more had the right sign. The check of ωB97M-V, whose marks were 2 powers of ten, 50% and 85%, was missed."], "members": [{"member": "Co", "note": "[Co(H₂O)₆]²⁺ + C₆H₅O₃⁻ ⇌ [Co(C₆H₅O₃)(H₂O)₄]⁺ + 2 H₂O.", "ωB97M-V": 8.4, "PBE0-D3(BJ)": 9.9, "r²SCAN-D4": 9.2}, {"member": "Ni", "note": "[Ni(H₂O)₆]²⁺ + C₆H₅O₃⁻ ⇌ [Ni(C₆H₅O₃)(H₂O)₄]⁺ + 2 H₂O.", "ωB97M-V": 9.6, "PBE0-D3(BJ)": 10.4, "r²SCAN-D4": 9.9}, {"member": "Cu", "note": "[Cu(H₂O)₆]²⁺ + C₆H₅O₃⁻ ⇌ [Cu(C₆H₅O₃)(H₂O)₄]⁺ + 2 H₂O.", "ωB97M-V": 11.5, "PBE0-D3(BJ)": 11.7, "r²SCAN-D4": 10.7}, {"member": "Zn", "note": "[Zn(H₂O)₆]²⁺ + C₆H₅O₃⁻ ⇌ [Zn(C₆H₅O₃)(H₂O)₄]⁺ + 2 H₂O. Its record lists a doubt.", "ωB97M-V": 8.5, "PBE0-D3(BJ)": 9.4, "r²SCAN-D4": 8.5}], "agreement": {"margin": 0.5, "all methods": {"on_each_member's_sign": {"agree": 4, "disagree": 0}, "on_each_pair's_order": {"agree": 4, "disagree": 0, "too_close_to_tell": 2}}, "PBE0-D3(BJ) against ωB97M-V": {"on_each_member's_sign": {"agree": 4, "disagree": 0}, "on_each_pair's_order": {"agree": 4, "disagree": 0, "too_close_to_tell": 2}, "mean_difference": 0.85, "mean_absolute_difference_as_percent_of_the_mean_size": 8.9, "mean_absolute_difference_in_changes_between_members_as_percent_of_their_mean_size": 38.5}, "r²SCAN-D4 against ωB97M-V": {"on_each_member's_sign": {"agree": 4, "disagree": 0}, "on_each_pair's_order": {"agree": 5, "disagree": 0, "too_close_to_tell": 1}, "mean_difference": 0.075, "mean_absolute_difference_as_percent_of_the_mean_size": 5.0, "mean_absolute_difference_in_changes_between_members_as_percent_of_their_mean_size": 49.0}}}, {"quantity": "log₁₀ K of binding, with no outer waters", "methods_and_checks": ["Single points in def2-TZVPD and SMD water, with any CCSD(T) in a local approximation (DLPNO) and near its basis limit, on B3LYP-D4's structures and vibrations of the lowest forms that a learned potential proposed, at 25 °C. Each species' form was chosen by ωB97M-V, allowing for outer waters, and so needn't be its lowest without them, or in another method. Against 553 binding constants that were measured, or follow from measured constants, ωB97M-V's values with no outer waters were 9.3 powers of ten off on average (185% of their mean size), with a mean error of +9.3. The other methods' average misses were: PBE0-D3(BJ) 10.0, r²SCAN-D4 10.1, LC-ωPBE-D3(BJ) 10.4, CCSD(T) 9.1 (on 188). Between like-charged cases that differ only in the ion or the ligand, the 2741 changes were off by 121% of their measured mean size, and 93% of the 1754 of a power of ten or more had the right sign. Within one oxidation state, the 2708 changes were off by 120% of their measured mean size, and 93% of the 1736 of a power of ten or more had the right sign. The check of ωB97M-V, whose marks were 2 powers of ten, 50% and 85%, was missed."], "members": [{"member": "Co", "note": "[Co(H₂O)₆]²⁺ + C₆H₅O₃⁻ ⇌ [Co(C₆H₅O₃)(H₂O)₄]⁺ + 2 H₂O.", "ωB97M-V": 14.5, "PBE0-D3(BJ)": 14.3, "r²SCAN-D4": 14.8, "LC-ωPBE-D3(BJ)": 15.2}, {"member": "Ni", "note": "[Ni(H₂O)₆]²⁺ + C₆H₅O₃⁻ ⇌ [Ni(C₆H₅O₃)(H₂O)₄]⁺ + 2 H₂O.", "ωB97M-V": 16.0, "PBE0-D3(BJ)": 15.9, "r²SCAN-D4": 16.2, "LC-ωPBE-D3(BJ)": 16.8}, {"member": "Cu", "note": "[Cu(H₂O)₆]²⁺ + C₆H₅O₃⁻ ⇌ [Cu(C₆H₅O₃)(H₂O)₄]⁺ + 2 H₂O.", "ωB97M-V": 19.8, "PBE0-D3(BJ)": 19.9, "r²SCAN-D4": 20.6, "LC-ωPBE-D3(BJ)": 21.2}, {"member": "Zn", "note": "[Zn(H₂O)₆]²⁺ + C₆H₅O₃⁻ ⇌ [Zn(C₆H₅O₃)(H₂O)₄]⁺ + 2 H₂O. Its record lists a doubt.", "ωB97M-V": 14.9, "PBE0-D3(BJ)": 14.7, "r²SCAN-D4": 14.5, "LC-ωPBE-D3(BJ)": 15.5}], "agreement": {"margin": 0.5, "all methods": {"on_each_member's_sign": {"agree": 4, "disagree": 0}, "on_each_pair's_order": {"agree": 5, "disagree": 0, "too_close_to_tell": 1}}, "PBE0-D3(BJ) against ωB97M-V": {"on_each_member's_sign": {"agree": 4, "disagree": 0}, "on_each_pair's_order": {"agree": 5, "disagree": 0, "too_close_to_tell": 1}, "mean_difference": -0.1, "mean_absolute_difference_as_percent_of_the_mean_size": 0.9, "mean_absolute_difference_in_changes_between_members_as_percent_of_their_mean_size": 5.9}, "r²SCAN-D4 against ωB97M-V": {"on_each_member's_sign": {"agree": 4, "disagree": 0}, "on_each_pair's_order": {"agree": 5, "disagree": 0, "too_close_to_tell": 1}, "mean_difference": 0.225, "mean_absolute_difference_as_percent_of_the_mean_size": 2.6, "mean_absolute_difference_in_changes_between_members_as_percent_of_their_mean_size": 21.8}, "LC-ωPBE-D3(BJ) against ωB97M-V": {"on_each_member's_sign": {"agree": 4, "disagree": 0}, "on_each_pair's_order": {"agree": 5, "disagree": 0, "too_close_to_tell": 1}, "mean_difference": 0.875, "mean_absolute_difference_as_percent_of_the_mean_size": 5.4, "mean_absolute_difference_in_changes_between_members_as_percent_of_their_mean_size": 14.7}}}, {"quantity": "the product's shortest bond from the centre to that ligand, in Å", "methods_and_checks": ["B3LYP-D4 in C-PCM water, with no outer waters. Each species' form was chosen by ωB97M-V, allowing for outer waters, and so needn't be its lowest without them, or in another method."], "members": [{"member": "Co", "note": "In [Co(C₆H₅O₃)(H₂O)₄]⁺.", "B3LYP-D4": 2.02}, {"member": "Ni", "note": "In [Ni(C₆H₅O₃)(H₂O)₄]⁺.", "B3LYP-D4": 2.015}, {"member": "Cu", "note": "In [Cu(C₆H₅O₃)(H₂O)₄]⁺.", "B3LYP-D4": 1.942}, {"member": "Zn", "note": "In [Zn(C₆H₅O₃)(H₂O)₄]⁺.", "B3LYP-D4": 2.029}]}]}